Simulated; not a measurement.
{"formula": "Pd2HfF8", "space_group": "C2/m", "property": "altermagnetism and spin splitting", "method": {"name": "r²SCAN", "program": "dft", "known_error": "Its classing of a given order agreed with a second analysis for all 137 antiferromagnets in our tests, so it is as sure as the calculated order and structure."}, "notes": ["The values leave out spin–orbit coupling.", "The remaining notes are on the crystal's structure and ground state.", "r²SCAN can choose the wrong magnetic order, or give one to a crystal that really has none."], "caution": "The crystal's structure or ground state is in some doubt; see the notes after the results.", "values": {"is_altermagnet": false, "largest_spin_moment_within_a_sphere_μB": 1.39}, "structure": {"cell": {"a": 9.631, "b": 7.233, "c": 4.443, "beta": 96.59}, "sites": [["Pd", "4i", 0.377, 0, 0.7351], ["Hf", "2a", 0, 0, 0], ["F", "4i", 0.1534, 0, 0.7352], ["F", "4i", 0.3969, 0, 0.2407], ["F", "8j", 0.1057, 0.2013, 0.2388]], "relaxed_in": "r²SCAN", "starting_structure": "a calculated one from the Alexandria database"}, "ground_state": {"method": "r²SCAN", "program": "dft", "energy_above_hull_meV_per_atom": 69, "magnetic_order": "antiferromagnetic"}, "notes_on_the_results": {"notes": ["In the calculated order, spins are parallel out to 3.14 Å, and opposed in all of the Pd–Pd pairs at 3.33 Å and in all at 4.44 Å. The real crystal's pattern can be another.", "It isn't an altermagnet, since a translation takes one spin's atoms to the other's, which makes the two spins' bands the same at every k-point. None of the orders that were searched is one.", "The remaining notes are on the crystal's structure and ground state.", "Without a U, the gap in r²SCAN of a compound with moments on an open d shell can be several times too narrow."]}}